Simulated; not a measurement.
{"formula": "C13H11ClN2O7", "space_group": "P-1", "property": "electric field gradients and quadrupole couplings", "method": {"name": "r²SCAN+rVV10", "program": "dft", "known_error": "In our tests on 74 crystals, 83 quadrupole couplings of various elements lay typically 10% from the measured ones, and within 25% four times in five, though small ones can be far off."}, "notes": ["The gradients are for atoms at rest. Vzz is the tensor's principal value of largest size. A coupling is the size of eQVzz/h, for the isotope's tabulated quadrupole moment Q (Stone, IAEA, INDC(NDS)-0833, 2021). A site's number counts its element's sites in the structure's order.", "Our tests had no ²H, and no ¹⁴N in a molecule. Where water or a CH₃, NH₃ or NH₄ group turns, a measured coupling is an average, and can be far smaller.", "The remaining notes are on the crystal's structure and ground state.", "In a crystal of molecules, the gap in r²SCAN+rVV10 was typically 35 to 45% narrower than by G₀W₀ in our tests."], "values": {"sites": {"C1": {"Vzz_1e21_V_per_m2": 3.66, "asymmetry": 0.22}, "C2": {"Vzz_1e21_V_per_m2": 3.47, "asymmetry": 0.29}, "C3": {"Vzz_1e21_V_per_m2": 4.73, "asymmetry": 0.15}, "C4": {"Vzz_1e21_V_per_m2": -3.44, "asymmetry": 0.59}, "C5": {"Vzz_1e21_V_per_m2": 3.36, "asymmetry": 0.33}, "C6": {"Vzz_1e21_V_per_m2": 3.51, "asymmetry": 0.23}, "C7": {"Vzz_1e21_V_per_m2": 2.58, "asymmetry": 0.45}, "C8": {"Vzz_1e21_V_per_m2": 3.46, "asymmetry": 0.24}, "C9": {"Vzz_1e21_V_per_m2": -3.57, "asymmetry": 0.6}, "C10": {"Vzz_1e21_V_per_m2": 4.48, "asymmetry": 0.04}, "C11": {"Vzz_1e21_V_per_m2": -3.27, "asymmetry": 0.47}, "C12": {"Vzz_1e21_V_per_m2": 3.32, "asymmetry": 0.13}, "C13": {"Vzz_1e21_V_per_m2": 3.14, "asymmetry": 0.27}, "H1": {"Vzz_1e21_V_per_m2": 2.79, "asymmetry": 0.04, "isotope": "2H", "quadrupole_coupling_size_MHz": 0.193, "highest_NQR_line_MHz": 0.147}, "H2": {"Vzz_1e21_V_per_m2": 2.77, "asymmetry": 0.05, "isotope": "2H", "quadrupole_coupling_size_MHz": 0.191, "highest_NQR_line_MHz": 0.146}, "H3": {"Vzz_1e21_V_per_m2": 2.77, "asymmetry": 0.05, "isotope": "2H", "quadrupole_coupling_size_MHz": 0.192, "highest_NQR_line_MHz": 0.146}, "H4": {"Vzz_1e21_V_per_m2": 2.65, "asymmetry": 0.09, "isotope": "2H", "quadrupole_coupling_size_MHz": 0.183, "highest_NQR_line_MHz": 0.141}, "H5": {"Vzz_1e21_V_per_m2": 2.78, "asymmetry": 0.1, "isotope": "2H", "quadrupole_coupling_size_MHz": 0.192, "highest_NQR_line_MHz": 0.149}, "H6": {"Vzz_1e21_V_per_m2": 2.83, "asymmetry": 0.05, "isotope": "2H", "quadrupole_coupling_size_MHz": 0.196, "highest_NQR_line_MHz": 0.149}, "H7": {"Vzz_1e21_V_per_m2": 2.71, "asymmetry": 0.09, "isotope": "2H", "quadrupole_coupling_size_MHz": 0.188, "highest_NQR_line_MHz": 0.145}, "H8": {"Vzz_1e21_V_per_m2": 2.72, "asymmetry": 0.1, "isotope": "2H", "quadrupole_coupling_size_MHz": 0.188, "highest_NQR_line_MHz": 0.146}, "H9": {"Vzz_1e21_V_per_m2": 2.77, "asymmetry": 0.07, "isotope": "2H", "quadrupole_coupling_size_MHz": 0.192, "highest_NQR_line_MHz": 0.147}, "H10": {"Vzz_1e21_V_per_m2": 2.69, "asymmetry": 0.07, "isotope": "2H", "quadrupole_coupling_size_MHz": 0.186, "highest_NQR_line_MHz": 0.143}, "H11": {"Vzz_1e21_V_per_m2": 2.88, "asymmetry": 0.06, "isotope": "2H", "quadrupole_coupling_size_MHz": 0.199, "highest_NQR_line_MHz": 0.152}, "O1": {"Vzz_1e21_V_per_m2": -17.8, "asymmetry": 0.26, "isotope": "17O", "quadrupole_coupling_size_MHz": 11.0, "highest_NQR_line_MHz": 3.26}, "O2": {"Vzz_1e21_V_per_m2": 19.6, "asymmetry": 0.01, "isotope": "17O", "quadrupole_coupling_size_MHz": 12.1, "highest_NQR_line_MHz": 3.64}, "O3": {"Vzz_1e21_V_per_m2": -22.0, "asymmetry": 0.65, "isotope": "17O", "quadrupole_coupling_size_MHz": 13.6, "highest_NQR_line_MHz": 3.83}, "O4": {"Vzz_1e21_V_per_m2": 19.6, "asymmetry": 0.02, "isotope": "17O", "quadrupole_coupling_size_MHz": 12.2, "highest_NQR_line_MHz": 3.65}, "O5": {"Vzz_1e21_V_per_m2": 19.5, "asymmetry": 0.03, "isotope": "17O", "quadrupole_coupling_size_MHz": 12.1, "highest_NQR_line_MHz": 3.63}, "O6": {"Vzz_1e21_V_per_m2": 19.6, "asymmetry": 0.02, "isotope": "17O", "quadrupole_coupling_size_MHz": 12.1, "highest_NQR_line_MHz": 3.64}, "O7": {"Vzz_1e21_V_per_m2": -21.9, "asymmetry": 0.66, "isotope": "17O", "quadrupole_coupling_size_MHz": 13.5, "highest_NQR_line_MHz": 3.79}, "N1": {"Vzz_1e21_V_per_m2": -1.27, "asymmetry": 0.1, "isotope": "14N", "quadrupole_coupling_size_MHz": 0.629, "highest_NQR_line_MHz": 0.488}, "N2": {"Vzz_1e21_V_per_m2": -2.56, "asymmetry": 0.14, "isotope": "14N", "quadrupole_coupling_size_MHz": 1.26, "highest_NQR_line_MHz": 0.993}, "Cl": {"Vzz_1e21_V_per_m2": -0.115, "asymmetry": 0.29, "Vzz_axis": "at 15° to its shortest bond (to O)", "isotope": "35Cl", "quadrupole_coupling_size_MHz": 0.226, "highest_NQR_line_MHz": 0.115}}}, "structure": {"cell": {"a": 7.755, "b": 7.858, "c": 12.554, "alpha": 105.5, "beta": 105.53, "gamma": 98.63}, "sites": [["C", "2i", 0.1191, 0.331, 0.3982], ["C", "2i", 0.1349, 0.7164, 0.2089], ["C", "2i", 0.1493, 0.4045, 0.2244], ["C", "2i", 0.1633, 0.8443, 0.1548], ["C", "2i", 0.1607, 0.369, 0.5175], ["C", "2i", 0.178, 0.5499, 0.1702], ["C", "2i", 0.1994, 0.4547, 0.353], ["C", "2i", 0.2433, 0.5145, 0.0756], ["C", "2i", 0.2731, 0.6481, 0.0261], ["C", "2i", 0.2759, 0.9538, 0.0165], ["C", "2i", 0.2883, 0.5298, 0.5896], ["C", "2i", 0.3266, 0.6162, 0.428], ["C", "2i", 0.3741, 0.6534, 0.5479], ["H", "2i", 0.0214, 0.2065, 0.3393], ["H", "2i", 0.0751, 0.7475, 0.2782], ["H", "2i", 0.0998, 0.2754, 0.5544], ["H", "2i", 0.1316, 0.9761, 0.1795], ["H", "2i", 0.1717, 0.032, 0.0159], ["H", "2i", 0.2748, 0.3856, 0.0415], ["H", "2i", 0.2756, 0.8925, 0.928], ["H", "2i", 0.3255, 0.6296, 0.9532], ["H", "2i", 0.3929, 0.7101, 0.3935], ["H", "2i", 0.4102, 0.0418, 0.0721], ["H", "2i", 0.4721, 0.7765, 0.6086], ["O", "2i", 0.0849, 0.2471, 0.1605], ["O", "2i", 0.105, 0.0769, 0.6693], ["O", "2i", 0.2099, 0.5237, 0.7528], ["O", "2i", 0.2963, 0.2264, 0.8658], ["O", "2i", 0.336, 0.9467, 0.7586], ["O", "2i", 0.4195, 0.2121, 0.7108], ["O", "2i", 0.4913, 0.6522, 0.7774], ["N", "2i", 0.2344, 0.8097, 0.0666], ["N", "2i", 0.3334, 0.5714, 0.7156], ["Cl", "2i", 0.2892, 0.1161, 0.7511]], "relaxed_in": "r²SCAN+rVV10", "starting_structure": "a measured one from the Crystallography Open Database"}, "ground_state": {"method": "r²SCAN+rVV10", "program": "dft", "energy_above_hull_meV_per_atom": 565, "magnetic_order": "none"}, "notes_on_the_results": {"notes": ["By Löwdin's projections, Cl's p orbital along the axis of Vzz holds 1.01 electrons, and the two across it 1.01 each on average. These counts move charge from anions to cations, so they compare only between sites with like neighbours, and to about 0.03 electron. In our tests an imbalance of under 0.2 electron followed the gradient poorly."]}, "run_times": {"this_property": ["r²SCAN+rVV10 single point with electric field gradients (68 atoms, 72 k-points): 60 s on 16 vCPUs (Intel Xeon).", "r²SCAN+rVV10 single point (68 atoms, 72 k-points): 83 s on 16 vCPUs (Intel Xeon).", "Together these used 38 vCPU-minutes."]}}